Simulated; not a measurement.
{"formula": "La2HfPd9", "space_group": "P4/mmm", "property": "relaxed structure and formation energy", "method": {"name": "r²SCAN", "program": "dft", "known_error": "On alloys and other crystals with few anions or none in our tests, it missed measured formation enthalpies by 0.05 eV per atom and volumes by 1.5% on average. Its competing phases and elements may have used any of our builds. Put on one zero, their energies agreed within 0.13 meV per atom in nine of ten, but about one magnetic run in fifty ended in another state."}, "notes": ["A learned potential took the relaxation's first steps, and DFT finished it. No distortion of lower symmetry was looked for, except any that an order of spins or orbitals brings, so the crystal may be unstable against one.", "The values with spin–orbit coupling rest on a further run, with no atom moved. All the others leave it out.", "The hull is built from a list of measured and predicted phases of these elements, in the same method. Most of those were relaxed by a learned potential and then loosely by DFT, which in a few left the potential's cell as it was.", "In our tests the cohesive energies of 22 transition metals missed by 0.4 eV per atom on average, and a compound carries its elements' errors in proportion.", "The states at the Fermi level are averaged over about 0.1 eV.", "A label such as Pd1 counts that element's sites, in the structure's order.", "The formation energy is relative to double hcp La, hcp Hf and fcc Pd (ferromagnetic in r²SCAN, unlike the real metal; the moments lower that metal by about 10 meV per Pd atom).", "Our list of phases has no other structure of this formula, so none was compared."], "structure": {"cell": {"a": 4.126, "c": 12.395}, "sites": [["La", "2g", 0, 0, 0.3297], ["Hf", "1a", 0, 0, 0], ["Pd", "1c", 0.5, 0.5, 0], ["Pd", "2e", 0, 0.5, 0.5], ["Pd", "2h", 0.5, 0.5, 0.3256], ["Pd", "4i", 0, 0.5, 0.1513]], "relaxed_in": "r²SCAN", "before_relaxation": {"source": "a calculated one from the Alexandria database", "space_group": "P4/mmm", "cell": {"a": 4.152, "c": 12.508}, "sites": [["La", "2g", 0, 0, 0.3287], ["Hf", "1a", 0, 0, 0], ["Pd", "1c", 0.5, 0.5, 0], ["Pd", "2e", 0, 0.5, 0.5], ["Pd", "2h", 0.5, 0.5, 0.3253], ["Pd", "4i", 0, 0.5, 0.1516]]}}, "values": {"formation_energy_eV_per_atom": -0.835, "energy_above_hull_meV_per_atom": 6, "cohesive_energy_eV_per_atom": 5.1, "band_gap_eV": 0.0, "states_at_fermi_level_per_eV_per_atom": 0.22, "unenhanced_sommerfeld_coefficient_mJ_per_K2_per_mol_of_atoms": 0.52, "density_g_per_cm3": 11.13, "volume_Å3_per_atom": 17.58, "magnetic_order": "none", "formation_energy_with_spin_orbit_eV_per_atom": -0.831, "band_gap_with_spin_orbit_eV": 0.0, "states_at_fermi_level_with_spin_orbit_per_eV_per_atom": 0.22, "dimensions_of_bonding": 3, "is_polar": false, "nearest_neighbours_Å": {"Hf–Pd": 2.79, "Pd–Pd": 2.79, "La–Pd": 2.92}, "neighbours": {"La": "12 Pd (4 at 2.92, 4 at 2.95 and 4 at 3.02 Å) [cuboctahedron]", "Hf": "12 Pd (8 at 2.79 and 4 at 2.92 Å) [cuboctahedron]", "Pd1": "8 Pd at 2.79 Å and 4 Hf at 2.92 Å [cuboctahedron]", "Pd2": "8 Pd (4 at 2.92 and 4 at 2.99 Å) and 4 La at 2.95 Å [cuboctahedron]", "Pd3": "4 La at 2.92 Å and 8 Pd at 2.99 Å [cuboctahedron]", "Pd4": "2 Hf at 2.79 Å, 8 Pd (2 at 2.79, 4 at 2.92 and 2 at 2.99 Å) and 2 La at 3.02 Å [cuboctahedron]"}, "lowest_mixture_of_other_formulas": [{"formula": "LaPd3", "space_group": "Pm-3m", "share_of_atoms": 0.667, "formation_energy_eV_per_atom": -0.82, "structure_is_from": "the Materials Project"}, {"formula": "HfPd3", "space_group": "P6_3/mmc", "share_of_atoms": 0.333, "formation_energy_eV_per_atom": -0.881, "structure_is_from": "the Materials Project"}], "energy_above_that_mixture_meV_per_atom": 6}, "notes_on_the_results": {"notes": ["The relaxed crystal is itself among the listed phases, one from Alexandria.", "No lower state came from starting with parallel spins."]}, "run_times": {"relaxation_and_ground_state": ["The learned potential PET-MAD, first guess at the structure, which DFT may not use (12 atoms): 14 s on 4 vCPUs (AMD EPYC).", "r²SCAN single point, 5 runs (12 atoms): from 10 s (144 k-points, light settings) to 24 s (144 k-points, spin-polarised, light settings) on 4 vCPUs (AMD EPYC), summing to 96 s.", "r²SCAN relaxation (12 atoms, 243 k-points, 5 steps): 11 s on 16 vCPUs (AMD EPYC).", "r²SCAN single point with band energies (12 atoms, 196 k-points, bands at 121 k-points): 13 s on 16 vCPUs (AMD EPYC).", "r²SCAN single point with density of states (12 atoms, 147 k-points, 1,176-point k-mesh for the density of states): 13 s on 16 vCPUs (AMD EPYC).", "r²SCAN+SOC single point with density of states (12 atoms, 147 k-points, 1,176-point k-mesh for the density of states): 46 s on 16 vCPUs (AMD EPYC).", "Together these used 29 vCPU-minutes."]}}